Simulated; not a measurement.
{"formula": "Gd4Mo4O11", "space_group": "Pbam", "property": "band gap", "method": {"name": "HSE06, without phonons or spin–orbit coupling", "program": "dft", "known_error": "In our one test on a magnet of a 4d or 5d metal HSE06's gap was about 2 eV wider than the measured one, and in 44 magnetic insulators of 3d metals it missed by 0.7 eV on average."}, "notes": ["Those differ slightly, which adds to the error of any difference between the runs, and can by itself fail a check.", "HSE06's band edges were sought on its k-mesh, at points where the ground state's bands lie at or near their edges, and where its own levels pointed to a narrower gap. So a place that symmetry doesn't fix is usually taken from those bands, and is only rough.", "HSE06 with spin–orbit coupling isn't set up here for magnets.", "An atomic sphere holds only a third to three quarters of a 4d or 5d ion's spin.", "Coordinates of k are in the reciprocal axes of the conventional cell.", "The remaining notes are on the crystal's structure and ground state.", "The gap in r²SCAN+U may be too narrow, but a U on Mo or W can also open a gap in a crystal that is really a metal.", "r²SCAN+U can choose the wrong magnetic order, or give one to a crystal that really has none."], "caution": "Some of these results are doubtful; see the notes after them.", "values": {"band_gap_eV": 1.16, "gap_type": "indirect", "valence_top_at": "zone-boundary point k = (0.5, 0, 0)", "conduction_bottom_at": "near k = (0.33, 0, 0.2)", "least_direct_gap_eV": 1.19, "least_direct_gap_at": "zone-boundary point k = (0.5, 0, 0)", "band_gap_with_spin_orbit_eV": null, "sizes_of_the_largest_moments_within_atomic_spheres_μB": {"Gd": 6.88, "Mo": 1.07}}, "structure": {"cell": {"a": 10.895, "b": 16.175, "c": 5.854}, "sites": [["Gd", "4g", 0.0821, 0.0975, 0], ["Gd", "4g", 0.179, 0.7755, 0], ["Gd", "4h", 0.1026, 0.2365, 0.5], ["Gd", "4h", 0.1134, 0.9209, 0.5], ["Mo", "4g", 0.0988, 0.4278, 0], ["Mo", "4h", 0.0938, 0.4335, 0.5], ["Mo", "8i", 0.1363, 0.5877, 0.2513], ["O", "4e", 0, 0, 0.2533], ["O", "4g", 0.0463, 0.6578, 0], ["O", "4g", 0.2334, 0.5203, 0], ["O", "4h", 0.0415, 0.6559, 0.5], ["O", "4h", 0.2339, 0.521, 0.5], ["O", "8i", 0.0343, 0.8267, 0.2514], ["O", "8i", 0.1928, 0.3609, 0.259], ["O", "8i", 0.2292, 0.174, 0.2383]], "relaxed_in": "r²SCAN+U (U = 2.7 eV on Mo)", "starting_structure": "a measured one from the Crystallography Open Database"}, "ground_state": {"method": "r²SCAN+U", "program": "dft", "energy_above_hull_meV_per_atom": 112, "band_gap_eV": 1.49, "magnetic_order": "antiferromagnetic"}, "notes_on_the_results": {"notes": ["At their nearest, the two edges' k-points lie 0.24 Å⁻¹ apart.", "HSE06 can hold up moments and open a false gap in a compound of a 4d or 5d metal that is really a metal, as many ruthenates and molybdates are.", "The remaining notes are on the crystal's structure and ground state.", "The lowest calculated mixture of competing phases rests on the fitted energy of Mo, with which that metal's compounds are usually off by 0.1 eV for each of its atoms, and seldom by over 0.3. Alloys and other metal-rich compounds of Mo are left out in r²SCAN+U, and one of them might lower the mixture.", "In its magnetic order, a distortion shifts atoms by up to 0.04 Å, which is averaged out in the structure that is given.", "A U works against bonds between atoms of Mo or W, and favours moments in their place: in our tests with r²SCAN, it removed the pairs of MoO₂'s measured structure, and took the real La₂Mo₂O₇ from 9 to 67 meV per atom above the hull. Here such atoms have moments and lie near enough to bond, so those moments, the structure and any gap may be false, and the crystal may seem more stable than it is."]}, "run_times": {"this_property": ["HSE06 single point with band energies (76 atoms, 6 k-points, bands at 2 k-points, spin-polarised): 5.6 min on 32 vCPUs (AMD EPYC).", "PBEsol+U single point, 2 runs (76 atoms, 4 k-points, spin-polarised): 28 to 33 s each on 16 vCPUs (AMD EPYC).", "PBEsol+U search for the lowest filling of the orbitals (76 atoms, 4 k-points, spin-polarised, light settings): 7.3 min on 16 vCPUs (AMD EPYC).", "HSE06 single point with band energies (76 atoms, 6 k-points, bands at 2 k-points, spin-polarised): 57 min on 32 vCPUs (AMD EPYC).", "Together these used 35 vCPU-hours."]}}